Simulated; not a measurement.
{"material": "amorphous Hf₀.₇Ti₀.₃O₂ on GaN", "family": "amorphous insulators on GaN and silicon carbide", "design": {"channel": "GaN", "host": "Hf", "guest": "Ti", "share": 0.3, "nitrogen": 0}, "what": "one periodic stack of amorphous Hf₀.₇Ti₀.₃O₂ and GaN(0001), with two interfaces", "formula": "Ga120Hf25Ti11H18N120O81", "method": "Quenched from the melt with the learned potential PET-MAD, and partly relaxed in r²SCAN with the channel's inner planes held. The barriers use this stack's line-up, HSE06 edges for the channel, and dielectric-dependent PBE0 edges for the vibrating glass. The channel is two mirrored halves, whose backs are capped with hydrogen and face each other across a gap.", "check_against_measurements": {"summary": "Barriers for holes were compared with 18 photoemission values from three groups, mostly of simple oxides on GaN. A change of insulator within one group's values was 0.63 eV off, against 1.03 eV for predicting no change, but among the metal oxides alone it was hardly better than predicting no change. Barriers for electrons failed the same check (1.6 eV off, no better than no change), and oxynitrides, the interface's own dipole and the other properties are unchecked.", "properties": {"barrier for holes": {"bar": "missed, with an error in a change of 0.63 eV, where 0.5 was allowed and predicting no change gives 1.03", "least_change_taken_as_resolved": "0.65 eV"}}, "failed": {"barrier for electrons": "an error in a change of 1.63 eV, against a bar of 0.50 and 1.60 for predicting no change"}}, "known_limit": "Against 12 measured cases on GaN and SiC, ten of this method's conduction edges were within about 0.8 eV, as often high as low. MgO's was about 3 eV too low, and that of an oxide of Al and Ti 1.5 eV too high. So a change in the barrier for electrons between insulators was no better than predicting none.", "caveats": ["By our own rule, a cell is partly crystallised if its cations' strongest Bragg peak is over half a perfect crystal's. Glassy ones have 0.15 to 0.4 of it, and some lie between.", "The hybrid's gaps of these glasses can miss those of real films by about 2 eV either way. Silica's is 9.9 eV against a measured 8.9 (Afanas'ev and Stesmans, 2000), and MgO's barriers on GaN are 2.3 eV for holes and 0.1 for electrons, against a measured 1.2 and 2.8 (Supardan and colleagues, 2019)."], "against_photoemission": "This very pair wasn't compared. In the check's HfO₂ on GaN, the barrier for holes is 0.31 eV above the median of 2 series of measurements (whose values span 1.3 eV). This design may miss by another amount.", "quench_ps": 13.8, "partly_crystallised": false, "strongest_bragg_peak_of_the_cations": 0.257, "barriers_ev": {"electrons": 1.311, "holes": 0.824}, "r2scan_gap_at_one_k_point_ev": 2.402, "largest_force_left_ev_angstrom": 0.119, "structure_from_learned_potential": {"lattice_angstrom": [[9.567, 5.524, 0.0], [-9.567, 5.524, 0.0], [0.0, 0.0, 45.906]], "sites_fractional": [["Ga", 0.001, 0.5042, 0.6092], ["Ga", 0.1676, 0.841, 0.6105], ["Ga", 0.0016, 0.005, 0.6129], ["Ga", 0.1657, 0.3365, 0.6103], ["Ga", 0.3343, 0.674, 0.6135], ["Ga", 0.3327, 0.1704, 0.6092], ["Ga", 0.5006, 0.503, 0.6089], ["Ga", 0.6634, 0.8367, 0.6123], ["Ga", 0.4975, 0.0039, 0.6116], ["Ga", 0.665, 0.336, 0.6108], ["Ga", 0.8338, 0.6721, 0.611], ["Ga", 0.8312, 0.1726, 0.6115], ["N", 0.1689, 0.6734, 0.5971], ["N", 0.3338, 0.0046, 0.5965], ["N", 0.1663, 0.1704, 0.5966], ["N", 0.3329, 0.5065, 0.5982], ["N", 0.499, 0.8378, 0.5979], ["N", 0.4996, 0.3358, 0.5959], ["N", 0.6665, 0.6727, 0.5967], ["N", 0.8322, 0.0037, 0.5993], ["N", 0.6641, 0.1685, 0.5971], ["N", 0.8322, 0.5032, 0.5976], ["N", 0.0005, 0.839, 0.5974], ["N", 0.9987, 0.3354, 0.5965], ["Ga", 0.1679, 0.668, 0.5547], ["Ga", 0.3337, 0.0003, 0.5543], ["Ga", 0.1662, 0.1667, 0.5544], ["Ga", 0.333, 0.5013, 0.555], ["Ga", 0.4998, 0.8337, 0.5552], ["Ga", 0.5001, 0.3333, 0.554], ["Ga", 0.667, 0.668, 0.5545], ["Ga", 0.8333, 0.0003, 0.5556], ["Ga", 0.6662, 0.1665, 0.5547], ["Ga", 0.8329, 0.5004, 0.5547], ["Ga", 0.0003, 0.8344, 0.5549], ["Ga", 0.9996, 0.3331, 0.5543], ["N", 0.0, 0.5, 0.5407], ["N", 0.1667, 0.8333, 0.5407], ["N", 0.0, 0.0, 0.5407], ["N", 0.1667, 0.3333, 0.5407], ["N", 0.3333, 0.6667, 0.5407], ["N", 0.3333, 0.1667, 0.5407], ["N", 0.5, 0.5, 0.5407], ["N", 0.6667, 0.8333, 0.5407], ["N", 0.5, 0.0, 0.5407], ["N", 0.6667, 0.3333, 0.5407], ["N", 0.8333, 0.6667, 0.5407], ["N", 0.8333, 0.1667, 0.5407], ["Ga", 0.0, 0.5, 0.498], ["Ga", 0.1667, 0.8333, 0.498], ["Ga", 0.0, 0.0, 0.498], ["Ga", 0.1667, 0.3333, 0.498], ["Ga", 0.3333, 0.6667, 0.498], ["Ga", 0.3333, 0.1667, 0.498], ["Ga", 0.5, 0.5, 0.498], ["Ga", 0.6667, 0.8333, 0.498], ["Ga", 0.5, 0.0, 0.498], ["Ga", 0.6667, 0.3333, 0.498], ["Ga", 0.8333, 0.6667, 0.498], ["Ga", 0.8333, 0.1667, 0.498], ["N", 0.1667, 0.6667, 0.4841], ["N", 0.3333, 1.0, 0.4841], ["N", 0.1667, 0.1667, 0.4841], ["N", 0.3333, 0.5, 0.4841], ["N", 0.5, 0.8333, 0.4841], ["N", 0.5, 0.3333, 0.4841], ["N", 0.6667, 0.6667, 0.4841], ["N", 0.8333, 1.0, 0.4841], ["N", 0.6667, 0.1667, 0.4841], ["N", 0.8333, 0.5, 0.4841], ["N", 0.0, 0.8333, 0.4841], ["N", 1.0, 0.3333, 0.4841], ["Ga", 0.1667, 0.6667, 0.4415], ["Ga", 0.3333, 1.0, 0.4415], ["Ga", 0.1667, 0.1667, 0.4415], ["Ga", 0.3333, 0.5, 0.4415], ["Ga", 0.5, 0.8333, 0.4415], ["Ga", 0.5, 0.3333, 0.4415], ["Ga", 0.6667, 0.6667, 0.4415], ["Ga", 0.8333, 1.0, 0.4415], ["Ga", 0.6667, 0.1667, 0.4415], ["Ga", 0.8333, 0.5, 0.4415], ["Ga", 0.0, 0.8333, 0.4415], ["Ga", 1.0, 0.3333, 0.4415], ["N", 0.0, 0.5, 0.4275], ["N", 0.1667, 0.8333, 0.4275], ["N", 0.0, 0.0, 0.4275], ["N", 0.1667, 0.3333, 0.4275], ["N", 0.3333, 0.6667, 0.4275], ["N", 0.3333, 0.1667, 0.4275], ["N", 0.5, 0.5, 0.4275], ["N", 0.6667, 0.8333, 0.4275], ["N", 0.5, 0.0, 0.4275], ["N", 0.6667, 0.3333, 0.4275], ["N", 0.8333, 0.6667, 0.4275], ["N", 0.8333, 0.1667, 0.4275], ["Ga", 0.0, 0.5, 0.3849], ["Ga", 0.1667, 0.8333, 0.3849], ["Ga", 0.0, 0.0, 0.3849], ["Ga", 0.1667, 0.3333, 0.3849], ["Ga", 0.3333, 0.6667, 0.3849], ["Ga", 0.3333, 0.1667, 0.3849], ["Ga", 0.5, 0.5, 0.3849], ["Ga", 0.6667, 0.8333, 0.3849], ["Ga", 0.5, 0.0, 0.3849], ["Ga", 0.6667, 0.3333, 0.3849], ["Ga", 0.8333, 0.6667, 0.3849], ["Ga", 0.8333, 0.1667, 0.3849], ["N", 0.1667, 0.6667, 0.371], ["N", 0.3333, 1.0, 0.371], ["N", 0.1667, 0.1667, 0.371], ["N", 0.3333, 0.5, 0.371], ["N", 0.5, 0.8333, 0.371], ["N", 0.5, 0.3333, 0.371], ["N", 0.6667, 0.6667, 0.371], ["N", 0.8333, 1.0, 0.371], ["N", 0.6667, 0.1667, 0.371], ["N", 0.8333, 0.5, 0.371], ["N", 0.0, 0.8333, 0.371], ["N", 1.0, 0.3333, 0.371], ["H", 0.3333, 1.0, 0.3487], ["H", 0.1667, 0.1667, 0.3487], ["H", 0.3333, 0.5, 0.3487], ["H", 0.5, 0.8333, 0.3487], ["H", 0.6667, 0.6667, 0.3487], ["H", 0.6667, 0.1667, 0.3487], ["H", 0.8333, 0.5, 0.3487], ["H", 0.0, 0.8333, 0.3487], ["H", 1.0, 0.3333, 0.3487], ["Ga", 0.998, 0.4937, 0.9999], ["Ga", 0.1632, 0.8264, 0.0014], ["Ga", 0.9996, 0.9956, 0.002], ["Ga", 0.1642, 0.3255, 0.0003], ["Ga", 0.3337, 0.6646, 0.0002], ["Ga", 0.3305, 0.1595, 0.9991], ["Ga", 0.4939, 0.4937, 0.9989], ["Ga", 0.6665, 0.8312, 0.9994], ["Ga", 0.4969, 0.9947, 0.0005], ["Ga", 0.665, 0.3266, 0.0006], ["Ga", 0.8289, 0.6633, 0.0011], ["Ga", 0.8303, 0.1634, 0.9993], ["N", 0.1647, 0.6599, 0.0138], ["N", 0.3306, 0.9952, 0.0144], ["N", 0.1668, 0.1616, 0.0145], ["N", 0.3302, 0.4951, 0.0137], ["N", 0.5006, 0.8304, 0.0141], ["N", 0.4968, 0.3279, 0.013], ["N", 0.6605, 0.6619, 0.0137], ["N", 0.8321, 0.9977, 0.0137], ["N", 0.6628, 0.161, 0.0143], ["N", 0.8315, 0.4972, 0.0139], ["N", 0.9964, 0.8267, 0.0145], ["N", 0.9991, 0.3275, 0.0139], ["Ga", 0.1665, 0.6654, 0.0565], ["Ga", 0.3335, 0.0, 0.0566], ["Ga", 0.1674, 0.1665, 0.0568], ["Ga", 0.3332, 0.4994, 0.0563], ["Ga", 0.5004, 0.8331, 0.0565], ["Ga", 0.4994, 0.3326, 0.056], ["Ga", 0.6654, 0.6661, 0.0564], ["Ga", 0.8328, 0.0, 0.0564], ["Ga", 0.6663, 0.1658, 0.0567], ["Ga", 0.8334, 0.4998, 0.0565], ["Ga", 0.9997, 0.8324, 0.057], ["Ga", 1.0, 0.3324, 0.0564], ["N", 0.0, 0.5, 0.0705], ["N", 0.1667, 0.8333, 0.0705], ["N", 0.0, 0.0, 0.0705], ["N", 0.1667, 0.3333, 0.0705], ["N", 0.3333, 0.6667, 0.0705], ["N", 0.3333, 0.1667, 0.0705], ["N", 0.5, 0.5, 0.0705], ["N", 0.6667, 0.8333, 0.0705], ["N", 0.5, 0.0, 0.0705], ["N", 0.6667, 0.3333, 0.0705], ["N", 0.8333, 0.6667, 0.0705], ["N", 0.8333, 0.1667, 0.0705], ["Ga", 0.0, 0.5, 0.1132], ["Ga", 0.1667, 0.8333, 0.1132], ["Ga", 0.0, 0.0, 0.1132], ["Ga", 0.1667, 0.3333, 0.1132], ["Ga", 0.3333, 0.6667, 0.1132], ["Ga", 0.3333, 0.1667, 0.1132], ["Ga", 0.5, 0.5, 0.1132], ["Ga", 0.6667, 0.8333, 0.1132], ["Ga", 0.5, 0.0, 0.1132], ["Ga", 0.6667, 0.3333, 0.1132], ["Ga", 0.8333, 0.6667, 0.1132], ["Ga", 0.8333, 0.1667, 0.1132], ["N", 0.1667, 0.6667, 0.1271], ["N", 0.3333, 1.0, 0.1271], ["N", 0.1667, 0.1667, 0.1271], ["N", 0.3333, 0.5, 0.1271], ["N", 0.5, 0.8333, 0.1271], ["N", 0.5, 0.3333, 0.1271], ["N", 0.6667, 0.6667, 0.1271], ["N", 0.8333, 1.0, 0.1271], ["N", 0.6667, 0.1667, 0.1271], ["N", 0.8333, 0.5, 0.1271], ["N", 0.0, 0.8333, 0.1271], ["N", 1.0, 0.3333, 0.1271], ["Ga", 0.1667, 0.6667, 0.1697], ["Ga", 0.3333, 1.0, 0.1697], ["Ga", 0.1667, 0.1667, 0.1697], ["Ga", 0.3333, 0.5, 0.1697], ["Ga", 0.5, 0.8333, 0.1697], ["Ga", 0.5, 0.3333, 0.1697], ["Ga", 0.6667, 0.6667, 0.1697], ["Ga", 0.8333, 1.0, 0.1697], ["Ga", 0.6667, 0.1667, 0.1697], ["Ga", 0.8333, 0.5, 0.1697], ["Ga", 0.0, 0.8333, 0.1697], ["Ga", 1.0, 0.3333, 0.1697], ["N", 0.0, 0.5, 0.1837], ["N", 0.1667, 0.8333, 0.1837], ["N", 0.0, 0.0, 0.1837], ["N", 0.1667, 0.3333, 0.1837], ["N", 0.3333, 0.6667, 0.1837], ["N", 0.3333, 0.1667, 0.1837], ["N", 0.5, 0.5, 0.1837], ["N", 0.6667, 0.8333, 0.1837], ["N", 0.5, 0.0, 0.1837], ["N", 0.6667, 0.3333, 0.1837], ["N", 0.8333, 0.6667, 0.1837], ["N", 0.8333, 0.1667, 0.1837], ["Ga", 0.0, 0.5, 0.2263], ["Ga", 0.1667, 0.8333, 0.2263], ["Ga", 0.0, 0.0, 0.2263], ["Ga", 0.1667, 0.3333, 0.2263], ["Ga", 0.3333, 0.6667, 0.2263], ["Ga", 0.3333, 0.1667, 0.2263], ["Ga", 0.5, 0.5, 0.2263], ["Ga", 0.6667, 0.8333, 0.2263], ["Ga", 0.5, 0.0, 0.2263], ["Ga", 0.6667, 0.3333, 0.2263], ["Ga", 0.8333, 0.6667, 0.2263], ["Ga", 0.8333, 0.1667, 0.2263], ["N", 0.1667, 0.6667, 0.2403], ["N", 0.3333, 1.0, 0.2403], ["N", 0.1667, 0.1667, 0.2403], ["N", 0.3333, 0.5, 0.2403], ["N", 0.5, 0.8333, 0.2403], ["N", 0.5, 0.3333, 0.2403], ["N", 0.6667, 0.6667, 0.2403], ["N", 0.8333, 1.0, 0.2403], ["N", 0.6667, 0.1667, 0.2403], ["N", 0.8333, 0.5, 0.2403], ["N", 0.0, 0.8333, 0.2403], ["N", 1.0, 0.3333, 0.2403], ["H", 0.3333, 1.0, 0.2625], ["H", 0.1667, 0.1667, 0.2625], ["H", 0.3333, 0.5, 0.2625], ["H", 0.5, 0.8333, 0.2625], ["H", 0.6667, 0.6667, 0.2625], ["H", 0.6667, 0.1667, 0.2625], ["H", 0.8333, 0.5, 0.2625], ["H", 0.0, 0.8333, 0.2625], ["H", 1.0, 0.3333, 0.2625], ["Hf", 0.1601, 0.6827, 0.6742], ["O", 0.0418, 0.206, 0.6982], ["O", 0.0843, 0.8669, 0.7501], ["O", 0.493, 0.1731, 0.6932], ["Hf", 0.5171, 0.8372, 0.9333], ["O", 0.769, 0.9229, 0.8455], ["Ti", 0.8157, 0.5676, 0.8806], ["Hf", 0.6662, 0.4922, 0.9399], ["Hf", 0.968, 0.5028, 0.8318], ["O", 0.6773, 0.3361, 0.96], ["O", 0.8009, 0.4587, 0.9135], ["O", 0.5253, 0.0807, 0.7996], ["O", 0.1495, 0.3246, 0.6505], ["O", 0.2977, 0.8748, 0.7818], ["O", 0.961, 0.0377, 0.8052], ["O", 0.4687, 0.9658, 0.9605], ["Ti", 0.9283, 0.5187, 0.7223], ["O", 0.1611, 0.4987, 0.9131], ["O", 0.1512, 0.6342, 0.8102], ["O", 0.8, 0.6687, 0.9603], ["O", 0.3206, 0.4438, 0.8081], ["O", 0.4873, 0.0082, 0.6524], ["O", 0.1877, 0.8583, 0.6511], ["O", 0.9391, 0.9791, 0.744], ["O", 0.7847, 0.7587, 0.7881], ["O", 0.7526, 0.6723, 0.855], ["Hf", 0.0854, 0.7232, 0.7801], ["O", 0.5596, 0.8682, 0.7361], ["Ti", 0.6009, 0.6666, 0.8789], ["O", 0.4177, 0.8305, 0.8411], ["O", 0.681, 0.0959, 0.8513], ["O", 0.1261, 0.4757, 0.8507], ["O", 0.1701, 0.8209, 0.9613], ["Ti", 0.3372, 0.0135, 0.6762], ["Hf", 0.6945, 0.5443, 0.7773], ["O", 0.8949, 0.5939, 0.8016], ["Hf", 0.8809, 0.8394, 0.8279], ["O", 0.7747, 0.4199, 0.8547], ["Ti", 0.4922, 0.3348, 0.6714], ["O", 0.7177, 0.8379, 0.9009], ["O", 0.9593, 0.1821, 0.8557], ["Hf", 0.467, 0.9683, 0.8713], ["O", 0.1007, 0.5155, 0.7011], ["Hf", 0.7292, 0.8489, 0.7513], ["O", 0.3575, 0.8728, 0.9107], ["O", 0.6159, 0.9986, 0.9035], ["O", 0.4356, 0.7199, 0.7897], ["Hf", 0.6378, 0.2526, 0.8268], ["O", 0.6792, 0.8466, 0.9583], ["O", 0.1999, 0.2356, 0.764], ["Hf", 0.3146, 0.99, 0.8184], ["Hf", 0.0013, 0.3411, 0.6765], ["Hf", 0.3281, 0.6214, 0.8249], ["O", 0.361, 0.6658, 0.9603], ["Hf", 0.8044, 0.0475, 0.8844], ["O", 0.3352, 0.7024, 0.6542], ["Hf", 0.1542, 0.1408, 0.9334], ["O", 0.9993, 0.6912, 0.7011], ["O", 0.0302, 0.5154, 0.6488], ["O", 0.81, 0.1801, 0.9603], ["O", 0.8257, 0.2145, 0.6509], ["O", 0.4647, 0.1324, 0.8511], ["Hf", 0.0849, 0.3453, 0.8839], ["O", 0.8268, 0.6914, 0.6501], ["Hf", 0.0904, 0.0358, 0.7759], ["Hf", 0.8237, 0.1009, 0.8196], ["O", 0.4899, 0.6558, 0.6984], ["O", 0.4891, 0.4763, 0.9578], ["Hf", 0.4612, 0.4887, 0.7226], ["O", 0.5932, 0.386, 0.8066], ["O", 0.1818, 0.0268, 0.6958], ["O", 0.613, 0.6416, 0.7496], ["O", 0.788, 0.5128, 0.7443], ["O", 0.6316, 0.8148, 0.6531], ["Ti", 0.3018, 0.9524, 0.9407], ["O", 0.4656, 0.6564, 0.9108], ["O", 0.9162, 0.749, 0.9068], ["O", 0.9591, 0.0505, 0.9125], ["O", 0.52, 0.4916, 0.6486], ["O", 0.185, 0.3117, 0.9603], ["O", 0.3409, 0.3256, 0.6951], ["O", 0.2842, 0.1405, 0.804], ["O", 0.6376, 0.3178, 0.6509], ["Ti", 0.3482, 0.3221, 0.7886], ["O", 0.0837, 0.8818, 0.8071], ["Ti", 0.0899, 0.8538, 0.8815], ["O", 0.7908, 0.7995, 0.707], ["Hf", 0.3088, 0.4949, 0.934], ["O", 0.3289, 0.86, 0.6972], ["O", 0.3354, 0.1746, 0.6504], ["Hf", 0.5038, 0.8409, 0.6854], ["O", 0.0198, 0.9332, 0.861], ["O", 0.8947, 0.2609, 0.904], ["O", 0.8281, 0.3358, 0.7003], ["O", 0.9777, 0.4647, 0.9604], ["O", 0.4665, 0.6154, 0.8538], ["Hf", 0.001, 0.8743, 0.7124], ["Hf", 0.8532, 0.8527, 0.9333], ["O", 0.31, 0.1252, 0.9584], ["Ti", 0.8473, 0.3317, 0.9388], ["O", 0.9959, 0.6546, 0.8641], ["Hf", 0.497, 0.9043, 0.7751], ["O", 0.2293, 0.3057, 0.9047], ["O", 0.6081, 0.4864, 0.6987], ["O", 0.4809, 0.3961, 0.7592], ["O", 0.6579, 0.038, 0.6931], ["O", 0.2481, 0.9055, 0.8592], ["O", 0.0049, 0.9879, 0.9618], ["O", 0.7072, 0.9773, 0.7841], ["O", 0.1875, 0.9899, 0.9127], ["Hf", 0.6742, 0.6734, 0.6736], ["O", 0.8437, 0.2985, 0.8133], ["Ti", 0.6749, 0.1925, 0.6783], ["Ti", 0.1538, 0.1772, 0.675], ["O", 0.6221, 0.5304, 0.8992], ["O", 0.0277, 0.035, 0.6522], ["O", 0.0466, 0.5731, 0.7516]]}, "structure_after_r2scan": {"lattice_angstrom": [[9.567, 5.524, 0.0], [-9.567, 5.524, 0.0], [0.0, 0.0, 45.906]], "sites_fractional": [["Ga", 0.0029, 0.5047, 0.6094], ["Ga", 0.169, 0.8411, 0.6107], ["Ga", 0.0035, 0.0058, 0.6128], ["Ga", 0.1675, 0.3369, 0.6105], ["Ga", 0.336, 0.6744, 0.6135], ["Ga", 0.3342, 0.171, 0.6095], ["Ga", 0.5024, 0.5032, 0.6093], ["Ga", 0.6648, 0.8367, 0.6126], ["Ga", 0.4989, 0.0045, 0.6115], ["Ga", 0.6666, 0.3363, 0.611], ["Ga", 0.8355, 0.6726, 0.6111], ["Ga", 0.8329, 0.1734, 0.6115], ["N", 0.1708, 0.6739, 0.5972], ["N", 0.3349, 0.0052, 0.5966], ["N", 0.1682, 0.1713, 0.5966], ["N", 0.3348, 0.5069, 0.5983], ["N", 0.5007, 0.8384, 0.5979], ["N", 0.5012, 0.3363, 0.596], ["N", 0.6679, 0.673, 0.5969], ["N", 0.8335, 0.0041, 0.5993], ["N", 0.6658, 0.1693, 0.5971], ["N", 0.8339, 0.5036, 0.5977], ["N", 0.0021, 0.8395, 0.5974], ["N", 0.0006, 0.3361, 0.5966], ["Ga", 0.1681, 0.6681, 0.5548], ["Ga", 0.3338, 0.0005, 0.5544], ["Ga", 0.1665, 0.1669, 0.5545], ["Ga", 0.3333, 0.5014, 0.5552], ["Ga", 0.5, 0.8337, 0.5553], ["Ga", 0.5002, 0.3334, 0.5541], ["Ga", 0.6672, 0.6681, 0.5547], ["Ga", 0.8333, 0.0003, 0.5557], ["Ga", 0.6663, 0.1667, 0.5548], ["Ga", 0.8331, 0.5004, 0.5549], ["Ga", 0.0005, 0.8345, 0.555], ["Ga", 0.9999, 0.3332, 0.5544], ["N", 0.0, 0.5, 0.5407], ["N", 0.1667, 0.8333, 0.5407], ["N", 0.0, 0.0, 0.5407], ["N", 0.1667, 0.3333, 0.5407], ["N", 0.3333, 0.6667, 0.5407], ["N", 0.3333, 0.1667, 0.5407], ["N", 0.5, 0.5, 0.5407], ["N", 0.6667, 0.8333, 0.5407], ["N", 0.5, 0.0, 0.5407], ["N", 0.6667, 0.3333, 0.5407], ["N", 0.8333, 0.6667, 0.5407], ["N", 0.8333, 0.1667, 0.5407], ["Ga", 0.0, 0.5, 0.498], ["Ga", 0.1667, 0.8333, 0.498], ["Ga", 0.0, 0.0, 0.498], ["Ga", 0.1667, 0.3333, 0.498], ["Ga", 0.3333, 0.6667, 0.498], ["Ga", 0.3333, 0.1667, 0.498], ["Ga", 0.5, 0.5, 0.498], ["Ga", 0.6667, 0.8333, 0.498], ["Ga", 0.5, 0.0, 0.498], ["Ga", 0.6667, 0.3333, 0.498], ["Ga", 0.8333, 0.6667, 0.498], ["Ga", 0.8333, 0.1667, 0.498], ["N", 0.1667, 0.6667, 0.4841], ["N", 0.3333, 1.0, 0.4841], ["N", 0.1667, 0.1667, 0.4841], ["N", 0.3333, 0.5, 0.4841], ["N", 0.5, 0.8333, 0.4841], ["N", 0.5, 0.3333, 0.4841], ["N", 0.6667, 0.6667, 0.4841], ["N", 0.8333, 1.0, 0.4841], ["N", 0.6667, 0.1667, 0.4841], ["N", 0.8333, 0.5, 0.4841], ["N", 0.0, 0.8333, 0.4841], ["N", 1.0, 0.3333, 0.4841], ["Ga", 0.1667, 0.6667, 0.4415], ["Ga", 0.3333, 1.0, 0.4415], ["Ga", 0.1667, 0.1667, 0.4415], ["Ga", 0.3333, 0.5, 0.4415], ["Ga", 0.5, 0.8333, 0.4415], ["Ga", 0.5, 0.3333, 0.4415], ["Ga", 0.6667, 0.6667, 0.4415], ["Ga", 0.8333, 1.0, 0.4415], ["Ga", 0.6667, 0.1667, 0.4415], ["Ga", 0.8333, 0.5, 0.4415], ["Ga", 0.0, 0.8333, 0.4415], ["Ga", 1.0, 0.3333, 0.4415], ["N", 0.0, 0.5, 0.4275], ["N", 0.1667, 0.8333, 0.4275], ["N", 0.0, 0.0, 0.4275], ["N", 0.1667, 0.3333, 0.4275], ["N", 0.3333, 0.6667, 0.4275], ["N", 0.3333, 0.1667, 0.4275], ["N", 0.5, 0.5, 0.4275], ["N", 0.6667, 0.8333, 0.4275], ["N", 0.5, 0.0, 0.4275], ["N", 0.6667, 0.3333, 0.4275], ["N", 0.8333, 0.6667, 0.4275], ["N", 0.8333, 0.1667, 0.4275], ["Ga", 0.0, 0.5, 0.3849], ["Ga", 0.1667, 0.8333, 0.3849], ["Ga", 0.0, 0.0, 0.3849], ["Ga", 0.1667, 0.3333, 0.3849], ["Ga", 0.3333, 0.6667, 0.3849], ["Ga", 0.3333, 0.1667, 0.3849], ["Ga", 0.5, 0.5, 0.3849], ["Ga", 0.6667, 0.8333, 0.3849], ["Ga", 0.5, 0.0, 0.3849], ["Ga", 0.6667, 0.3333, 0.3849], ["Ga", 0.8333, 0.6667, 0.3849], ["Ga", 0.8333, 0.1667, 0.3849], ["N", 0.1667, 0.6667, 0.371], ["N", 0.3333, 1.0, 0.371], ["N", 0.1667, 0.1667, 0.371], ["N", 0.3333, 0.5, 0.371], ["N", 0.5, 0.8333, 0.371], ["N", 0.5, 0.3333, 0.371], ["N", 0.6667, 0.6667, 0.371], ["N", 0.8333, 1.0, 0.371], ["N", 0.6667, 0.1667, 0.371], ["N", 0.8333, 0.5, 0.371], ["N", 0.0, 0.8333, 0.371], ["N", 1.0, 0.3333, 0.371], ["H", 0.3333, 1.0, 0.3487], ["H", 0.1667, 0.1667, 0.3487], ["H", 0.3333, 0.5, 0.3487], ["H", 0.5, 0.8333, 0.3487], ["H", 0.6667, 0.6667, 0.3487], ["H", 0.6667, 0.1667, 0.3487], ["H", 0.8333, 0.5, 0.3487], ["H", 0.0, 0.8333, 0.3487], ["H", 1.0, 0.3333, 0.3487], ["Ga", 0.9993, 0.4936, 0.9995], ["Ga", 0.1648, 0.8268, 0.0013], ["Ga", 0.0012, 0.9962, 0.0019], ["Ga", 0.166, 0.3261, 0.0001], ["Ga", 0.3349, 0.6642, 0.0001], ["Ga", 0.3323, 0.1598, 0.9992], ["Ga", 0.496, 0.4939, 0.9989], ["Ga", 0.6683, 0.8317, 0.9992], ["Ga", 0.4982, 0.9951, 0.0008], ["Ga", 0.6662, 0.3266, 0.0007], ["Ga", 0.8304, 0.6634, 0.001], ["Ga", 0.8317, 0.1638, 0.9992], ["N", 0.1661, 0.6602, 0.0137], ["N", 0.3317, 0.9952, 0.0146], ["N", 0.1684, 0.162, 0.0145], ["N", 0.332, 0.4953, 0.0137], ["N", 0.502, 0.8303, 0.0141], ["N", 0.4983, 0.3281, 0.0131], ["N", 0.6623, 0.6625, 0.0136], ["N", 0.8338, 0.9981, 0.0136], ["N", 0.6643, 0.1612, 0.0144], ["N", 0.8331, 0.4974, 0.0138], ["N", 0.9979, 0.827, 0.0145], ["N", 0.0005, 0.3279, 0.0139], ["Ga", 0.1666, 0.6654, 0.0564], ["Ga", 0.3334, 0.0001, 0.0567], ["Ga", 0.1675, 0.1666, 0.0567], ["Ga", 0.3333, 0.4994, 0.0562], ["Ga", 0.5006, 0.8331, 0.0564], ["Ga", 0.4995, 0.3326, 0.056], ["Ga", 0.6654, 0.6662, 0.0563], ["Ga", 0.8329, 0.0001, 0.0563], ["Ga", 0.6664, 0.1659, 0.0566], ["Ga", 0.8336, 0.4999, 0.0564], ["Ga", 0.9997, 0.8324, 0.0569], ["Ga", 0.0002, 0.3325, 0.0562], ["N", 0.0, 0.5, 0.0705], ["N", 0.1667, 0.8333, 0.0705], ["N", 0.0, 0.0, 0.0705], ["N", 0.1667, 0.3333, 0.0705], ["N", 0.3333, 0.6667, 0.0705], ["N", 0.3333, 0.1667, 0.0705], ["N", 0.5, 0.5, 0.0705], ["N", 0.6667, 0.8333, 0.0705], ["N", 0.5, 0.0, 0.0705], ["N", 0.6667, 0.3333, 0.0705], ["N", 0.8333, 0.6667, 0.0705], ["N", 0.8333, 0.1667, 0.0705], ["Ga", 0.0, 0.5, 0.1132], ["Ga", 0.1667, 0.8333, 0.1132], ["Ga", 0.0, 0.0, 0.1132], ["Ga", 0.1667, 0.3333, 0.1132], ["Ga", 0.3333, 0.6667, 0.1132], ["Ga", 0.3333, 0.1667, 0.1132], ["Ga", 0.5, 0.5, 0.1132], ["Ga", 0.6667, 0.8333, 0.1132], ["Ga", 0.5, 0.0, 0.1132], ["Ga", 0.6667, 0.3333, 0.1132], ["Ga", 0.8333, 0.6667, 0.1132], ["Ga", 0.8333, 0.1667, 0.1132], ["N", 0.1667, 0.6667, 0.1271], ["N", 0.3333, 1.0, 0.1271], ["N", 0.1667, 0.1667, 0.1271], ["N", 0.3333, 0.5, 0.1271], ["N", 0.5, 0.8333, 0.1271], ["N", 0.5, 0.3333, 0.1271], ["N", 0.6667, 0.6667, 0.1271], ["N", 0.8333, 1.0, 0.1271], ["N", 0.6667, 0.1667, 0.1271], ["N", 0.8333, 0.5, 0.1271], ["N", 0.0, 0.8333, 0.1271], ["N", 1.0, 0.3333, 0.1271], ["Ga", 0.1667, 0.6667, 0.1697], ["Ga", 0.3333, 1.0, 0.1697], ["Ga", 0.1667, 0.1667, 0.1697], ["Ga", 0.3333, 0.5, 0.1697], ["Ga", 0.5, 0.8333, 0.1697], ["Ga", 0.5, 0.3333, 0.1697], ["Ga", 0.6667, 0.6667, 0.1697], ["Ga", 0.8333, 1.0, 0.1697], ["Ga", 0.6667, 0.1667, 0.1697], ["Ga", 0.8333, 0.5, 0.1697], ["Ga", 0.0, 0.8333, 0.1697], ["Ga", 1.0, 0.3333, 0.1697], ["N", 0.0, 0.5, 0.1837], ["N", 0.1667, 0.8333, 0.1837], ["N", 0.0, 0.0, 0.1837], ["N", 0.1667, 0.3333, 0.1837], ["N", 0.3333, 0.6667, 0.1837], ["N", 0.3333, 0.1667, 0.1837], ["N", 0.5, 0.5, 0.1837], ["N", 0.6667, 0.8333, 0.1837], ["N", 0.5, 0.0, 0.1837], ["N", 0.6667, 0.3333, 0.1837], ["N", 0.8333, 0.6667, 0.1837], ["N", 0.8333, 0.1667, 0.1837], ["Ga", 0.0, 0.5, 0.2263], ["Ga", 0.1667, 0.8333, 0.2263], ["Ga", 0.0, 0.0, 0.2263], ["Ga", 0.1667, 0.3333, 0.2263], ["Ga", 0.3333, 0.6667, 0.2263], ["Ga", 0.3333, 0.1667, 0.2263], ["Ga", 0.5, 0.5, 0.2263], ["Ga", 0.6667, 0.8333, 0.2263], ["Ga", 0.5, 0.0, 0.2263], ["Ga", 0.6667, 0.3333, 0.2263], ["Ga", 0.8333, 0.6667, 0.2263], ["Ga", 0.8333, 0.1667, 0.2263], ["N", 0.1667, 0.6667, 0.2403], ["N", 0.3333, 1.0, 0.2403], ["N", 0.1667, 0.1667, 0.2403], ["N", 0.3333, 0.5, 0.2403], ["N", 0.5, 0.8333, 0.2403], ["N", 0.5, 0.3333, 0.2403], ["N", 0.6667, 0.6667, 0.2403], ["N", 0.8333, 1.0, 0.2403], ["N", 0.6667, 0.1667, 0.2403], ["N", 0.8333, 0.5, 0.2403], ["N", 0.0, 0.8333, 0.2403], ["N", 1.0, 0.3333, 0.2403], ["H", 0.3333, 1.0, 0.2625], ["H", 0.1667, 0.1667, 0.2625], ["H", 0.3333, 0.5, 0.2625], ["H", 0.5, 0.8333, 0.2625], ["H", 0.6667, 0.6667, 0.2625], ["H", 0.6667, 0.1667, 0.2625], ["H", 0.8333, 0.5, 0.2625], ["H", 0.0, 0.8333, 0.2625], ["H", 1.0, 0.3333, 0.2625], ["Hf", 0.1637, 0.6827, 0.6745], ["O", 0.0437, 0.2051, 0.698], ["O", 0.0942, 0.8679, 0.7504], ["O", 0.4967, 0.1742, 0.6932], ["Hf", 0.518, 0.837, 0.9339], ["O", 0.7773, 0.9231, 0.8457], ["Ti", 0.8204, 0.565, 0.8804], ["Hf", 0.6695, 0.4903, 0.9398], ["Hf", 0.9738, 0.5009, 0.8315], ["O", 0.6795, 0.3355, 0.9603], ["O", 0.8026, 0.4547, 0.9135], ["O", 0.5327, 0.0822, 0.7992], ["O", 0.1536, 0.326, 0.6506], ["O", 0.304, 0.8715, 0.7817], ["O", 0.9699, 0.0378, 0.8058], ["O", 0.4723, 0.967, 0.9609], ["Ti", 0.9343, 0.5187, 0.7225], ["O", 0.1698, 0.5012, 0.9124], ["O", 0.1568, 0.6312, 0.8097], ["O", 0.802, 0.667, 0.9602], ["O", 0.3326, 0.4434, 0.809], ["O", 0.4899, 0.011, 0.652], ["O", 0.1903, 0.8573, 0.651], ["O", 0.947, 0.9774, 0.7449], ["O", 0.7921, 0.7573, 0.7885], ["O", 0.7585, 0.6711, 0.8551], ["Hf", 0.0915, 0.7217, 0.7798], ["O", 0.5683, 0.8709, 0.7364], ["Ti", 0.6101, 0.6697, 0.8788], ["O", 0.4211, 0.8393, 0.8381], ["O", 0.6871, 0.0938, 0.8514], ["O", 0.132, 0.4745, 0.8504], ["O", 0.1727, 0.8214, 0.9613], ["Ti", 0.3415, 0.0139, 0.6761], ["Hf", 0.7001, 0.5431, 0.7774], ["O", 0.9006, 0.5907, 0.8012], ["Hf", 0.889, 0.839, 0.8281], ["O", 0.7794, 0.419, 0.8545], ["Ti", 0.4958, 0.3356, 0.6719], ["O", 0.7295, 0.8373, 0.9003], ["O", 0.9658, 0.1821, 0.856], ["Hf", 0.4732, 0.9662, 0.8711], ["O", 0.1069, 0.5156, 0.7009], ["Hf", 0.7366, 0.8481, 0.7517], ["O", 0.3629, 0.8739, 0.9111], ["O", 0.6206, 0.9922, 0.9034], ["O", 0.4428, 0.7158, 0.7889], ["Hf", 0.6428, 0.2499, 0.8269], ["O", 0.683, 0.8472, 0.9582], ["O", 0.2111, 0.2358, 0.7649], ["Hf", 0.3208, 0.983, 0.8189], ["Hf", 0.0052, 0.3414, 0.6766], ["Hf", 0.3347, 0.6208, 0.8239], ["O", 0.3632, 0.664, 0.9605], ["Hf", 0.8109, 0.0465, 0.8845], ["O", 0.339, 0.7029, 0.6541], ["Hf", 0.1589, 0.1417, 0.9334], ["O", 0.0053, 0.692, 0.7015], ["O", 0.0342, 0.5165, 0.6488], ["O", 0.8143, 0.18, 0.9601], ["O", 0.8292, 0.2151, 0.6508], ["O", 0.4719, 0.13, 0.8517], ["Hf", 0.0923, 0.3453, 0.8838], ["O", 0.8293, 0.6899, 0.6502], ["Hf", 0.1009, 0.0365, 0.7767], ["Hf", 0.8316, 0.1003, 0.8197], ["O", 0.4943, 0.6552, 0.6988], ["O", 0.4935, 0.4762, 0.9579], ["Hf", 0.4643, 0.4883, 0.7233], ["O", 0.5958, 0.3824, 0.8067], ["O", 0.1862, 0.0263, 0.6957], ["O", 0.6205, 0.6406, 0.7496], ["O", 0.795, 0.515, 0.7442], ["O", 0.6357, 0.8143, 0.6533], ["Ti", 0.3051, 0.9535, 0.9409], ["O", 0.4742, 0.6592, 0.9113], ["O", 0.9238, 0.7475, 0.9074], ["O", 0.9655, 0.0513, 0.9127], ["O", 0.5238, 0.4922, 0.6489], ["O", 0.189, 0.3128, 0.9603], ["O", 0.3443, 0.3255, 0.6954], ["O", 0.2941, 0.1367, 0.8041], ["O", 0.6409, 0.3184, 0.651], ["Ti", 0.3607, 0.3202, 0.7896], ["O", 0.0906, 0.8787, 0.8077], ["Ti", 0.0951, 0.8506, 0.8821], ["O", 0.7974, 0.7992, 0.7073], ["Hf", 0.3158, 0.495, 0.9335], ["O", 0.3337, 0.8599, 0.697], ["O", 0.338, 0.1759, 0.6505], ["Hf", 0.5081, 0.8397, 0.6858], ["O", 0.0257, 0.9302, 0.8615], ["O", 0.9026, 0.2627, 0.9041], ["O", 0.8327, 0.3364, 0.7002], ["O", 0.9826, 0.466, 0.96], ["O", 0.4761, 0.6295, 0.8539], ["Hf", 0.0072, 0.875, 0.7132], ["Hf", 0.859, 0.8516, 0.9333], ["O", 0.3148, 0.126, 0.9587], ["Ti", 0.8525, 0.3316, 0.9386], ["O", 0.0008, 0.6526, 0.8641], ["Hf", 0.5043, 0.9034, 0.7756], ["O", 0.2378, 0.3072, 0.9048], ["O", 0.6107, 0.486, 0.6992], ["O", 0.489, 0.3957, 0.7593], ["O", 0.6604, 0.0381, 0.6927], ["O", 0.2546, 0.9046, 0.8603], ["O", 0.0091, 0.9882, 0.9619], ["O", 0.7134, 0.9737, 0.7849], ["O", 0.1934, 0.9916, 0.913], ["Hf", 0.6787, 0.673, 0.6741], ["O", 0.8491, 0.2971, 0.8135], ["Ti", 0.6792, 0.1942, 0.6783], ["Ti", 0.1573, 0.1774, 0.6751], ["O", 0.6281, 0.5313, 0.8993], ["O", 0.0323, 0.037, 0.6519], ["O", 0.0526, 0.5699, 0.7517]]}, "definitions": "The barrier for holes is the channel's valence edge less the insulator's, and that for electrons is the insulator's conduction edge less the channel's. By our own rule, the glass's valence edge passes over one filled level for every 20 anions, which in oxides usually puts it 0.2 to 0.7 eV under the highest, and with nitrogen can put it further. Its conduction edge passes over up to as many empty levels that are spread over fewer than ten atoms.", "run_times": ["r²SCAN and HSE06 on the channel's crystal (4 atoms): 11 s on 16 vCPUs (Intel Xeon).", "melt, quench and vibrations of the glass with PET-MAD, 6 runs (99 atoms): 1,071 to 1,687 s each on 4 vCPUs (AMD EPYC, Intel Xeon).", "r²SCAN relaxation of the glass in the DFT code, 6 runs (99 atoms): 210 to 593 s each on 16 vCPUs (AMD EPYC).", "levels of the glass in the DFT code, once with HSE06 and twice with dielectric-dependent PBE0, 6 runs (99 atoms): 359 to 707 s each on 16 vCPUs (AMD EPYC, Intel Xeon).", "melt and quench of the insulator on the channel with PET-MAD, 10 runs (285 atoms): 760 to 2,083 s each on 16 vCPUs (AMD EPYC, Intel Xeon).", "r²SCAN relaxation of the stack in the DFT code, 10 runs (375 atoms): 418 to 1,786 s each on 16 vCPUs (AMD EPYC, Intel Xeon)."]}